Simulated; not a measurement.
{"formula": "La4Sn2O", "space_group": "P2_1/m", "property": "plasma frequency and Fermi velocity", "method": {"name": "r²SCAN", "program": "The DFT code and BoltzTraP2 26.3.1", "known_error": "In our tests on 28 metals, its plasma frequencies missed the measured ones by 13% in the median and were mostly too high, most of all in the magnets Fe and FeSn, at 1.7 and 2.6 times the measured."}, "notes": ["BoltzTraP2 interpolated the bands from 994 irreducible k-points. The sums over the Fermi surface are at 300 K, without spin–orbit coupling. The plasma frequency is Drude's, unscreened. All electrons are taken to have one mean free path λ, which isn't calculated. Correlations that make electrons heavier are left out.", "These are the figures of the magnetic order that is given, and can change much with that order.", "The remaining notes are on the crystal's structure and ground state.", "r²SCAN can give a metal moments that are too large, or that the real one lacks, and can choose the wrong order."], "caution": "The crystal's structure or ground state is in some doubt; see the notes after the results.", "structure": {"cell": {"a": 6.634, "b": 6.995, "c": 9.689, "beta": 107.99}, "sites": [["La", "2e", 0.1915, 0.25, 0.0412], ["La", "2e", 0.7389, 0.25, 0.6507], ["La", "4f", 0.2621, 0.516, 0.7147], ["Sn", "2e", 0.2444, 0.25, 0.4013], ["Sn", "2e", 0.6683, 0.25, 0.9636], ["O", "2e", 0.0999, 0.25, 0.7786]], "relaxed_in": "r²SCAN", "starting_structure": "a calculated one from the Alexandria database"}, "values": {"plasma_frequency_eV": 1.13, "rms_fermi_velocity_1e5_m_per_s": 2.05, "resistivity_times_mean_free_path_1e-16_ohm_m2": 85.0, "lowest_plasma_frequency_eV": 0.93, "highest_plasma_frequency_eV": 1.37, "resistivity_times_mean_free_path_along_best_axis_1e-16_ohm_m2": 60.6, "resistivity_times_mean_free_path_along_worst_axis_1e-16_ohm_m2": 115, "spin_polarisation_of_current_percent": 40}, "ground_state": {"method": "r²SCAN", "program": "dft", "energy_above_hull_meV_per_atom": 46, "magnetic_order": "ferromagnetic", "kind_of_order_is_decided_in_this_method": false}, "notes_on_the_results": {"notes": ["The plasma frequency is 1.37 eV at 2° from the normal to the ab plane, 1.05 along b and 0.93 at 2° from a, with a root mean square of 1.13.", "The resistivity times λ is 60.6 × 10⁻¹⁶ Ω m² normal to the ab plane, 98.7 along b and 115 along a, with a harmonic mean of 85.0.", "The mean plasma frequency is 0.95 eV for the majority spin and 0.62 eV for the minority spin, which add in squares. In these sums the two spins have 0.27 and 0.09 states per eV and atom, with root-mean-square velocities of 1.97 and 2.29 × 10⁵ m/s. With one relaxation time, the current's spin polarisation is 40%, in favour of the majority spin.", "The remaining notes are on the crystal's structure and ground state.", "Another structure of this formula, one from Alexandria in space group I4/mmm, lies 11 meV per atom below the crystal."]}, "run_times": {"this_property": ["r²SCAN single point with band energies, 8 runs (14 atoms, 216 k-points, spin-polarised): from 78 s (bands at 63 k-points) to 2.1 min (bands at 497 k-points) on 16 vCPUs (AMD EPYC), summing to 14 min.", "BoltzTraP2, band interpolation and Boltzmann transport, 4 runs (14 atoms): from 3 s (13 bands, 63 irreducible k-points) to 7 s (14 bands, 994 irreducible k-points) on 4 vCPUs (Intel Xeon), summing to 17 s.", "Together these used 3.7 vCPU-hours."]}}